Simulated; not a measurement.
{"formula": "MgTeO4", "space_group": "P2_1/c", "property": "band gap", "method": {"name": "HSE06, without phonons or spin–orbit coupling, but for the values that name the coupling", "program": "dft", "known_error": "In our tests on 150 semiconductors to which it gave 1 to 4 eV, HSE06 missed the measured gap by 0.3 eV on average, and was up to about 1 eV too narrow in ionic ones."}, "notes": ["The change that spin–orbit coupling makes to the gap is from HSE06 made self-consistent with it."], "structure": {"cell": {"a": 5.581, "b": 4.675, "c": 5.561, "beta": 112.76}, "sites": [["Mg", "2a", 0, 0, 0], ["Te", "2d", 0.5, 0, 0.5], ["O", "4e", 0.1787, 0.1785, 0.3665], ["O", "4e", 0.3539, 0.7196, 0.6717]], "relaxed_in": "r²SCAN", "starting_structure": "a calculated one from the Alexandria database"}, "values": {"band_gap_eV": 3.3, "gap_type": "direct", "valence_top_at": "Γ", "conduction_bottom_at": "Γ", "least_direct_gap_eV": 3.3, "band_gap_with_spin_orbit_eV": 3.31, "least_direct_gap_with_spin_orbit_eV": 3.31}, "ground_state": {"method": "r²SCAN", "program": "dft", "energy_above_hull_meV_per_atom": 0, "band_gap_eV": 2.18, "band_gap_with_spin_orbit_eV": 2.19, "magnetic_order": "none"}, "run_times": {"this_property": ["HSE06 single point, 2 runs (12 atoms): 8 s (30 k-points) and 15 s (64 k-points) on 16 vCPUs (AMD EPYC).", "HSE06+SOC single point (12 atoms, 30 k-points): 28 s on 16 vCPUs (AMD EPYC).", "Together these used 14 vCPU-minutes."]}}